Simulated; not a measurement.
{"molecule": "FeCp", "what": "How (cyclopentadienyl)iron ionises, takes up an electron and breaks into ions, in the gas", "formula": "C5H5Fe", "ligands": {"Cp": "cyclopentadienyl"}, "about": "Each species is calculated as one molecule in vacuum, in its lowest form found. Molecules are chosen to fill series, and some have never been made.", "series": ["The ions of MCp, in the gas", "The ions of FeX, in the gas", "The ions of FeCp(CO)ₙ, in the gas", "Ions by the loss of Cp from MCp, in the gas", "Ions by the loss of X from FeX, in the gas", "Ions by the loss of Cp from FeCp(CO)ₙ, in the gas"], "method": {"program": "PySCF 2.15.1, with density fitting. Our own code converges most of its orbitals, by direct minimisation, moves the atoms, and does some of its sums in a faster order.", "structures": "Relaxed in ωB97X-D3(BJ) and def2-TZVP (def2-SVP on C and H past 12 atoms), with core potentials beyond Kr, and with diffuse s and p functions for an anion. Differences of its forces gave the harmonic vibrations. Hirshfeld's charges and spins rest on spherical, spin-restricted Hartree–Fock atoms in their ground configurations, with fractional fillings.", "search": "A neutral's shapes, conformers and spins were searched with the learned potential OrbMol-v2, and then with DFT. Each ion was relaxed in its likely spins, first in def2-SVP, from the neutral's structure, from forms that the potential proposed and, with up to 8 atoms, from stretched and bent ones. It's the lowest form that any start reached, even if its bonds changed. Other isomers weren't searched for, and may lie lower.", "energies": "Differences of single points on those structures, with all electrons and scalar relativity (X2C), in x2c-TZVPPall with diffuse s, p and d functions (on H, x2c-TZVPall with a diffuse s). Each electronic state is the lowest found in ωB97X-D3(BJ), and the other methods start from it. Open shells are unrestricted, and so is a singlet where that was found to lower it. The main method is ωB97M-V, whose VV10 term is added after convergence, and B2GP-PLYP is a double hybrid. Each species has the spin that is lowest in ωB97M-V, unless all three other functionals put another lower. PBE0, and r²SCAN more so, tend to spread a hole or an extra electron too widely, which makes such ions too stable. An anion counts only if it holds its electron, in ωB97M-V and at its own structure, since the energy of one that doesn't depends on the basis.", "CCSD(T)": "On BHandHLYP's determinant of the same state, in x2c-QZVPPall with diffuse s to f functions (on H, x2c-TZVPPall with diffuse s and p). The empty orbitals are cut to the natural ones with fillings over about 10⁻⁴, and MP2 adds the rest. The valence is correlated, with the outer core of groups 1 to 12 and the filled d shell of groups 13 and 14. It isn't extrapolated to a complete basis.", "shared_terms": "Every method's value includes the same spin–orbit shift, from two-component X2C with Boettger's screening, in a split-valence basis, with 30% exact and 70% non-collinear Slater exchange, whose spin part is scaled where a transition metal's spin would otherwise change. In tests that scaling itself lowered a state by up to 0.14 eV (2% of an ionisation energy), and which states had it isn't recorded. The shift can also miss much of a degenerate level's lowering, which matters most in small radicals of heavy metals. Adiabatic values and thresholds are for 0 K, with the same unscaled zero-point energies. Vertical ones have none. An affinity is positive where the anion lies below the neutral.", "neutrals_whose_search_was_refined_in_PBE0-D3(BJ)_in_dft": ["FeCp", "Cp"]}, "checks_against_measurements": ["On 24 measured vertical ionisation energies of transition metals' compounds (d⁰ and d¹⁰ halides and oxides, metallocenes and two carbonyls), ωB97M-V is off by a mean of 0.22 eV (2.3%), which passes the limit of 5% that was set beforehand, as do its trends. Its mean signed error is -0.7%, and its largest is 0.64 eV. Its differences between related molecules are 32% off, and 27 of the 30 that are clearly not zero have the right sign. The other methods' mean errors are PBE0-D3(BJ) 3.5% on 24, r²SCAN-D4 4.2% on 24, B2GP-PLYP-D3(BJ) 4.2% on 24, CCSD(T) 1.6% on 16.", "On 23 measured adiabatic ionisation energies of transition metals' compounds (small oxides, carbonyls, Cp compounds and three monofluorides), ωB97M-V is off by a mean of 0.22 eV (2.9%), which passes the limit of 5% that was set beforehand, as do its trends. Its mean signed error is -1.8%, and its largest is 0.68 eV. Its differences between related molecules are 16% off, and 37 of the 38 that are clearly not zero have the right sign. The other methods' mean errors are PBE0-D3(BJ) 2.4% on 23, r²SCAN-D4 2.7% on 23, B2GP-PLYP-D3(BJ) 7.1% on 23, CCSD(T) 1.7% on 14.", "On 36 measured adiabatic electron affinities of transition metals' compounds (mostly oxides and carbonyls, with only two halides), ωB97M-V is off by a mean of 0.20 eV (9.8%), which passes the limit of 12% that was set beforehand, as do its trends. It had no case like this one, so this counts as unchecked.", "On 14 measured vertical detachment energies (two thirds of them of metal halides' closed-shell anions), ωB97M-V is off by a mean of 0.13 eV (2.7%), but that is too few to judge. It gave no value for 1 more. Its mean signed error is -2.0%, and its largest is 0.22 eV. Its differences between related molecules are 17% off, and 5 of the 5 that are clearly not zero have the right sign. The other methods' mean errors are PBE0-D3(BJ) 11.1% on 14, r²SCAN-D4 15.0% on 14, B2GP-PLYP-D3(BJ) 5.4% on 14, CCSD(T) 1.2% on 14.", "On 16 measured thresholds of dissociative ionisation (of halomethanes, three hydrides and three carbonyls), ωB97M-V is off by a mean of 0.25 eV (2.1%), which passes the limit of 3% that was set beforehand, as do its trends. It had no case like this one, so this counts as unchecked.", "Vertical affinities and the other thresholds have no check of their own."], "check_of_the_search": "120 of these molecules, of up to 25 atoms, were drawn at random and calculated again from other starts, with twice the search. Of 63 main-group ones, 59 kept their ionisation energies and adiabatic affinity within 0.05 eV (about 0.5% of an ionisation energy), and in 1 a value changed by over 0.2 eV or only one search found the ion. Of 57 with a transition metal, 54 kept their ionisation energies and adiabatic affinity within 0.05 eV (about 0.5% of an ionisation energy), and in none a value changed by over 0.2 eV or only one search found the ion.", "check_in_a_second_code": "Psi4 1.11 repeated ωB97M-V's single points for 56 small molecules drawn at random, from its own first guess and with no search for the electronic state. Of 99 adiabatic ionisation energies and affinities, 88 agree within 0.02 eV (about 0.2% of an ionisation energy, or 1% of an affinity), and 9 differ by over 0.1 eV. In 8 of those Psi4's total energies are the higher, as they would be if it stopped in a higher state. The median difference is 0.3 meV. ", "doubts": ["Some of these results are doubtful; see the notes after them."], "ionisation": {"vertical_ionisation_energy": {"eV": {"ωB97M-V": 6.65, "PBE0-D3(BJ)": 6.78, "r²SCAN-D4": 6.86, "B2GP-PLYP-D3(BJ)": 6.83, "CCSD(T)": 6.93}, "agreement": "They agree on its sign, and span 0.28 eV (4% of ωB97M-V's).", "of_which_eV": {"spin–orbit": 0.0}}, "adiabatic_ionisation_energy": {"eV": {"ωB97M-V": 6.49, "PBE0-D3(BJ)": 6.62, "r²SCAN-D4": 6.67, "B2GP-PLYP-D3(BJ)": 6.67, "CCSD(T)": 6.72}, "agreement": "They agree on its sign, and span 0.23 eV (4% of ωB97M-V's).", "of_which_eV": {"zero-point": 0.01, "spin–orbit": 0.0}}, "the_ion's_relaxation_from_the_neutral's_structure_in_ωB97M-V_eV": -0.16, "the_orbital_that_is_emptied_in_ωB97M-V": {"percent_on": {"Fe 4s": 87, "beyond the free atoms' filled and partly filled shells": 9}, "rms_radius_Å": 1.8, "without_that_electron_it_is_a": "quintet"}}, "attachment": {"vertical_electron_affinity": {"eV": {"ωB97M-V": 0.75, "PBE0-D3(BJ)": 0.55, "r²SCAN-D4": 0.78, "B2GP-PLYP-D3(BJ)": 0.45, "CCSD(T)": 0.66}, "agreement": "They agree on its sign, and span 0.33 eV (44% of ωB97M-V's).", "of_which_eV": {"spin–orbit": 0.0}}, "adiabatic_electron_affinity": {"eV": {"ωB97M-V": 0.87, "PBE0-D3(BJ)": 0.64, "r²SCAN-D4": 0.82, "B2GP-PLYP-D3(BJ)": 0.65, "CCSD(T)": 0.77}, "agreement": "They agree on its sign, and span 0.23 eV (26% of ωB97M-V's).", "of_which_eV": {"zero-point": 0.05, "spin–orbit": 0.0}}, "anion's_vertical_detachment_energy": {"eV": {"ωB97M-V": 0.9, "PBE0-D3(BJ)": 0.66, "r²SCAN-D4": 0.86, "B2GP-PLYP-D3(BJ)": 0.66, "CCSD(T)": 0.83}, "agreement": "They agree on its sign, and span 0.24 eV (27% of ωB97M-V's).", "of_which_eV": {"spin–orbit": 0.0}}, "the_ion's_relaxation_from_the_neutral's_structure_in_ωB97M-V_eV": -0.06, "the_extra_electron's_orbital_in_the_relaxed_anion_in_ωB97M-V": {"percent_on": {"Fe 4s": 62, "Fe 3d": 30, "beyond the free atoms' filled and partly filled shells": 8}, "rms_radius_Å": 2.0, "without_that_electron_it_is_a": "sextet"}}, "breaking": {"a_threshold_is": "The least energy that an electron has to bring, for two parts at rest in their lowest forms. An ion can appear later than that, since no barrier or rate of breaking is calculated, and attachment happens only at the molecule's resonances, which aren't calculated either. A negative threshold means that the step gives out energy. To break a bond into neutrals or an ion pair, an electron usually has to excite the molecule first, which can take several eV more than the energy given. Only the breaks that are listed were calculated, and another, such as one within a ligand or the loss of H2 or HX, may need less.", "breaks": [{"parts": [{"species": "Fe", "name": "iron atom", "spins": {"Fe": "quintet", "Fe⁺": "sextet", "Fe⁻": "quartet"}, "in_ωB97M-V_eV": {"adiabatic ionisation energy": 8.07, "adiabatic electron affinity": 0.11}}, {"species": "Cp", "name": "cyclopentadienyl radical", "spins": {"Cp": "doublet", "Cp⁺": "triplet", "Cp⁻": "singlet"}, "in_ωB97M-V_eV": {"adiabatic ionisation energy": 8.32, "adiabatic electron affinity": 1.78}}], "thresholds": [{"bond dissociation energy at 0 K": "FeCp → Fe + Cp", "eV": {"ωB97M-V": 2.34, "PBE0-D3(BJ)": 2.68, "r²SCAN-D4": 2.9, "B2GP-PLYP-D3(BJ)": 2.45, "CCSD(T)": 2.72}, "agreement": "They agree on its sign, and span 0.56 eV (24% of ωB97M-V's).", "of_which_eV": {"zero-point": -0.13, "spin–orbit": 0.0}}, {"dissociative ionisation": "e⁻ + FeCp → Fe⁺ + Cp + 2 e⁻", "eV": {"ωB97M-V": 10.41, "PBE0-D3(BJ)": 10.34, "r²SCAN-D4": 10.64, "B2GP-PLYP-D3(BJ)": 10.25, "CCSD(T)": 10.59}, "agreement": "They agree on its sign, and span 0.39 eV (4% of ωB97M-V's).", "of_which_eV": {"zero-point": -0.13, "spin–orbit": 0.0}, "dissociation_energy_of_FeCp⁺_into_these_in_ωB97M-V_eV": 3.92}, {"dissociative ionisation": "e⁻ + FeCp → Fe + Cp⁺ + 2 e⁻", "eV": {"ωB97M-V": 10.66, "PBE0-D3(BJ)": 10.92, "r²SCAN-D4": 11.09, "B2GP-PLYP-D3(BJ)": 10.64, "CCSD(T)": 11.11}, "agreement": "They agree on its sign, and span 0.47 eV (4% of ωB97M-V's).", "of_which_eV": {"zero-point": -0.05, "spin–orbit": 0.0}, "dissociation_energy_of_FeCp⁺_into_these_in_ωB97M-V_eV": 4.16}, {"dissociative attachment": "e⁻ + FeCp → Fe⁻ + Cp", "eV": {"ωB97M-V": 2.23, "PBE0-D3(BJ)": 2.45, "r²SCAN-D4": 2.43, "B2GP-PLYP-D3(BJ)": 2.39, "CCSD(T)": 2.79}, "agreement": "They agree on its sign, and span 0.56 eV (25% of ωB97M-V's).", "of_which_eV": {"zero-point": -0.13, "spin–orbit": 0.0}, "dissociation_energy_of_FeCp⁻_into_these_in_ωB97M-V_eV": 3.1}, {"dissociative attachment": "e⁻ + FeCp → Fe + Cp⁻", "eV": {"ωB97M-V": 0.56, "PBE0-D3(BJ)": 0.95, "r²SCAN-D4": 1.21, "B2GP-PLYP-D3(BJ)": 0.62, "CCSD(T)": 0.91}, "agreement": "They agree on its sign, and span 0.65 eV (116% of ωB97M-V's).", "of_which_eV": {"zero-point": -0.13, "spin–orbit": 0.0}, "dissociation_energy_of_FeCp⁻_into_these_in_ωB97M-V_eV": 1.42}, {"ion pair": "e⁻ + FeCp → Fe⁺ + Cp⁻ + e⁻", "eV": {"ωB97M-V": 8.63, "PBE0-D3(BJ)": 8.61, "r²SCAN-D4": 8.95, "B2GP-PLYP-D3(BJ)": 8.41, "CCSD(T)": 8.78}, "agreement": "They agree on its sign, and span 0.54 eV (6% of ωB97M-V's).", "of_which_eV": {"zero-point": -0.13, "spin–orbit": 0.0}}]}], "notes": ["In ωB97M-V the lowest dissociative ionisation here is e⁻ + FeCp → Fe⁺ + Cp + 2 e⁻, at 10.41 eV. It's the lowest in the other methods too.", "In ωB97M-V the lowest dissociative attachment here is e⁻ + FeCp → Fe + Cp⁻, at 0.56 eV. It's the lowest in the other methods too."]}, "structures": [{"species": "FeCp", "spin": "sextet", "⟨S²⟩_in_ωB97M-V": 8.76, "spins_relaxed": ["quartet", "sextet"], "electronic_energies_of_other_low_spins_over_this_one_eV": {"quartet": {"ωB97M-V": 0.06, "PBE0-D3(BJ)": 0.39, "r²SCAN-D4": 0.36, "B2GP-PLYP-D3(BJ)": 0.15}}, "in_ωB97X-D3(BJ)": {"parts": [{"part": "Fe", "count": 1, "Hirshfeld_charge_e": 0.16, "Hirshfeld_spin": 4.64}, {"part": "Cp", "count": 1, "distances_Å": {"Fe–C": [2.269, 2.275, 2.307, 2.317, 2.337]}, "Hirshfeld_charge_e": -0.16, "Hirshfeld_spin": 0.36}], "zero_point_energy_eV": 2.271, "atoms_Å": "Fe 0.000 0.000 0.000; C -1.311 -1.787 -0.742; C -1.356 -0.753 -1.707; C -1.946 0.387 -1.101; C -2.261 0.052 0.243; C -1.867 -1.292 0.461; H -0.898 -2.775 -0.890; H -0.995 -0.817 -2.723; H -2.126 1.339 -1.579; H -2.722 0.706 0.969; H -1.959 -1.838 1.389"}}, {"species": "FeCp⁺", "spin": "quintet", "⟨S²⟩_in_ωB97M-V": 6.01, "spins_relaxed": ["singlet", "triplet", "quintet", "septet"], "starts_relaxed": {"by the learned potential": 36, "by DFT": 6}, "in_ωB97X-D3(BJ)": {"parts": [{"part": "Fe", "count": 1, "Hirshfeld_charge_e": 0.76, "Hirshfeld_spin": 3.55}, {"part": "Cp", "count": 1, "distances_Å": {"Fe–C": [2.148, 2.17, 2.183, 2.22, 2.229]}, "Hirshfeld_charge_e": 0.24, "Hirshfeld_spin": 0.45}], "zero_point_energy_eV": 2.277, "atoms_Å": "Fe 0.000 0.000 0.000; C -1.197 -1.745 -0.674; C -1.237 -0.699 -1.640; C -1.834 0.445 -1.026; C -2.157 0.097 0.321; C -1.763 -1.254 0.533; H -0.799 -2.738 -0.830; H -0.897 -0.767 -2.664; H -2.036 1.392 -1.505; H -2.631 0.741 1.048; H -1.868 -1.808 1.455"}}, {"species": "FeCp⁻", "spin": "quintet", "⟨S²⟩_in_ωB97M-V": 6.03, "spins_relaxed": ["singlet", "triplet", "quintet", "septet"], "electronic_energies_of_other_low_spins_over_this_one_eV": {"triplet": {"ωB97M-V": 0.44, "PBE0-D3(BJ)": 0.53, "r²SCAN-D4": 0.59, "B2GP-PLYP-D3(BJ)": 0.34, "note": "This is a mixture of spins (⟨S²⟩ is 3.02 in ωB97M-V), so the pure triplet's gap may differ much."}}, "starts_relaxed": {"by the learned potential": 36, "by DFT": 5}, "in_ωB97X-D3(BJ)": {"parts": [{"part": "Fe", "count": 1, "Hirshfeld_charge_e": -0.39, "Hirshfeld_spin": 3.84}, {"part": "Cp", "count": 1, "distances_Å": {"Fe–C": [2.332, 2.352, 2.405, 2.44, 2.472]}, "Hirshfeld_charge_e": -0.61, "Hirshfeld_spin": 0.16}], "zero_point_energy_eV": 2.221, "atoms_Å": "Fe 0.000 0.000 0.000; C -1.026 -0.368 2.218; C 0.313 -0.813 2.279; C 1.158 0.296 2.026; C 0.333 1.432 1.810; C -1.018 1.016 1.928; H -1.906 -0.988 2.329; H 0.636 -1.830 2.456; H 2.239 0.282 2.008; H 0.674 2.438 1.608; H -1.890 1.643 1.802"}}], "notes_on_the_results": {"doubts": ["ωB97M-V is 0.56 eV from CCSD(T) for e⁻ + FeCp → Fe⁻ + Cp (and over 0.35 eV for 2 more thresholds), so the main value is unsure.", "The quartet of FeCp lies too close to its sextet to be sure of its spin.", "The methods disagree on the spin of Fe⁺: the quartet is lower in ωB97M-V, by up to 0.13 eV. The relaxed Fe⁺ is taken as the sextet in every method.", "In B2GP-PLYP-D3(BJ), FeCp⁻ at the neutral's structure slid away from the electronic state that it started in."]}, "run_times": ["ωB97X-D3(BJ) relaxations of a neutral species, with its vibrations, and its single points in four functionals and with spin–orbit coupling, and its ions at that structure, its Hartree–Fock orbitals and its dipole in small fields, in PySCF (11 atoms): 1,977 s on 8 vCPUs (AMD EPYC).", "CCSD(T) in a quadruple-zeta basis, in PySCF, 6 runs (11 atoms): 1,417 to 2,876 s each on 16 vCPUs (AMD EPYC, Intel Xeon).", "search over the ions' shapes, conformers and spins, with the learned potential OrbMol-v2, 2 runs (10 to 11 atoms): 28 to 55 s each on 4 vCPUs (AMD EPYC).", "ωB97X-D3(BJ) relaxations of a cation, with its vibrations, and its single points in four functionals and with spin–orbit coupling, in PySCF (11 atoms): 1,754 s on 8 vCPUs (AMD EPYC).", "ωB97X-D3(BJ) relaxations of an anion, with its vibrations, and its single points in four functionals and with spin–orbit coupling, in PySCF (11 atoms): 2,781 s on 8 vCPUs (AMD EPYC).", "ωB97X-D3(BJ) relaxations of a neutral species, with its vibrations, and its single points in four functionals and with spin–orbit coupling, and its ions at that structure, its Hartree–Fock orbitals and its dipole in small fields, in PySCF, 2 runs (1 to 10 atoms): 86 to 519 s each on 4 vCPUs (AMD EPYC).", "CCSD(T) in a quadruple-zeta basis, in PySCF, 3 runs (1 atoms): 18 to 33 s each on 4 vCPUs (AMD EPYC).", "ωB97X-D3(BJ) relaxations of a cation, with its vibrations, and its single points in four functionals and with spin–orbit coupling, in PySCF, 2 runs (1 to 10 atoms): 60 to 537 s each on 4 vCPUs (AMD EPYC).", "ωB97X-D3(BJ) relaxations of an anion, with its vibrations, and its single points in four functionals and with spin–orbit coupling, in PySCF, 2 runs (1 to 10 atoms): 66 to 441 s each on 4 vCPUs (AMD EPYC).", "CCSD(T) in a quadruple-zeta basis, in PySCF, 3 runs (10 atoms): 145 to 487 s each on 8 vCPUs (AMD EPYC, Intel Xeon)."]}